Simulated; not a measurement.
{"material": "amorphous Cu₆₇W₃₃", "nominal_atomic_percent": {"Cu": 67.0, "W": 33.0}, "how_its_cells_were_made": "The learned potential PET-MAD-S 1.6 cooled 6 melts of about 100 atoms (starting temperature 2000 to 2400 K) at 16 to 54 K/ps, with its pressure corrected to DFT's, to 45% of their starting temperature, and then to 300 K in a few ps. VASP, in r²SCAN at one k-point, without spin, then relaxed each glass's atoms and volume at 0 K. So fast a quench leaves more disorder than a real glass has, and the composition may really crystallise or unmix.", "caution": "Some of these results are doubtful; see the notes after them.", "cell": "Number 3 of 6. One cell's values scatter about the glass's.", "atoms_in_the_cell": {"Cu": 66, "W": 33}, "structure": {"method": "A learned potential's quench, relaxed in r²SCAN by VASP.", "cubic_cell_side_angstrom": 10.968, "positions_angstrom": {"Cu": [[7.83, 8.43, 1.4], [1.29, 3.9, 7.52], [10.56, 10.24, 3.94], [7.04, 9.64, 10.19], [2.01, 2.65, 9.38], [1.81, 10.78, 1.61], [2.81, 5.23, 8.89], [10.74, 5.42, 4.65], [9.18, 9.64, 6.03], [10.74, 7.78, 3.98], [8.41, 10.54, 2.62], [4.98, 10.97, 10.49], [4.39, 6.14, 4.6], [1.92, 6.58, 4.15], [4.13, 8.39, 3.44], [10.89, 4.0, 9.48], [6.27, 6.88, 2.9], [8.79, 4.17, 5.29], [4.76, 1.21, 6.37], [6.23, 9.42, 3.08], [3.05, 1.2, 10.91], [2.52, 9.95, 10.11], [1.45, 3.89, 5.18], [3.44, 0.31, 8.28], [6.71, 10.95, 1.06], [4.42, 10.56, 1.86], [0.19, 9.18, 10.2], [10.34, 8.21, 7.98], [8.64, 6.29, 3.52], [6.73, 5.31, 4.77], [10.56, 0.67, 1.98], [9.17, 10.67, 0.18], [1.94, 9.46, 3.7], [10.25, 4.99, 7.1], [2.5, 10.45, 6.04], [2.0, 1.75, 6.51], [8.47, 8.63, 3.91], [10.29, 9.03, 1.73], [6.48, 2.75, 7.81], [4.83, 2.09, 9.42], [8.95, 8.35, 10.18], [0.99, 10.32, 8.11], [9.72, 2.04, 10.2], [5.13, 4.48, 6.38], [3.64, 3.14, 7.6], [3.04, 8.03, 5.62], [10.58, 6.96, 0.22], [0.84, 6.68, 6.46], [10.94, 0.35, 6.08], [0.68, 6.26, 8.89], [10.94, 1.7, 8.14], [1.92, 7.54, 10.55], [8.89, 3.33, 8.11], [3.17, 8.76, 1.13], [10.67, 5.78, 2.32], [2.89, 5.44, 6.39], [0.65, 8.97, 5.94], [8.38, 6.12, 0.99], [4.05, 0.03, 4.27], [5.48, 8.23, 0.86], [0.63, 0.57, 10.32], [4.09, 6.66, 10.3], [9.84, 4.18, 0.68], [10.54, 2.71, 5.96], [1.29, 7.6, 2.01], [7.44, 1.36, 9.89]], "W": [[2.53, 8.07, 8.1], [5.37, 4.65, 9.1], [3.42, 1.9, 2.35], [6.16, 1.31, 3.2], [4.83, 6.85, 7.49], [8.94, 1.48, 4.18], [8.98, 6.96, 6.06], [3.78, 2.89, 4.72], [6.66, 2.73, 5.18], [3.65, 3.88, 0.25], [8.35, 1.21, 6.83], [4.74, 8.91, 9.12], [5.93, 2.61, 0.79], [1.43, 5.13, 0.39], [7.78, 3.96, 2.78], [9.09, 6.01, 9.19], [3.66, 6.26, 1.94], [6.6, 7.78, 5.43], [5.09, 4.17, 2.94], [10.5, 3.23, 3.1], [2.19, 4.37, 2.85], [6.72, 6.97, 9.8], [7.48, 8.51, 7.8], [8.4, 1.97, 1.43], [9.21, 10.51, 8.57], [7.63, 4.07, 10.29], [5.89, 5.41, 0.79], [6.93, 10.71, 5.21], [4.93, 9.52, 6.52], [1.32, 1.48, 3.87], [1.05, 2.6, 0.98], [6.31, 0.02, 8.1], [7.35, 5.45, 7.43]]}}, "density": {"method": "The volume that VASP's r²SCAN gave after the learned potential's quench.", "known_error": "Against 31 measured amorphous metals it was 3% high on average, and its root-mean-square error in a change was 9%.", "g_per_cm3": 12.9}, "resistivity": {"method": "Calculated by the Kubo–Greenwood formula, in r²SCAN without spin, by our plane-wave PAW DFT code, at 500 eV on a shifted 3×3×3 mesh. The formula's delta function is broadened to a half-width of 0.1 eV at 1/e of its height. The conductivity is averaged over the axes. The structure is VASP's relaxed one, with no thermal motion, so the temperature enters only by the Fermi function. Spin–orbit coupling, localisation beyond the cell, and a real sample's impurities, voids and surfaces are left out.", "known_error": "It narrowly missed our bar on 93 measured amorphous metals with under 40% of Mn, Fe and Co. It was about 10% low on average, and the root-mean-square error of the logarithm was 26% (32% among films), against 53% for one constant. By a split made afterwards, the 71 that are based on transition metals give 21% against 28%, with 83% of clearly different pairs in the right order, where our bar is 85%. All ten that measure over 300 µΩ cm came out at 0.4 to 0.7 of that. Only one of the 93 held nitrogen, and none was a boride or phosphide of an early transition metal.", "at_300_k_microohm_cm": 123.0, "at_other_broadenings_microohm_cm": {"0.05 eV": 125.0, "0.2 eV": 130.0, "0.4 eV": 132.0}, "notes_on_the_results": {"cautions": ["Among the checked alloys that were calculated at 100 to 200 µΩ cm, one constant did as well as this method (22%), so a small difference from another such alloy may not be real."]}}, "density_of_states": {"method": "Our sums over the same levels, in r²SCAN without spin, by our plane-wave PAW DFT code, each broadened by exp(−x²/s²) with s = 0.15 eV, and counting both spins.", "known_error": "It wasn't checked against measurements. A measured Sommerfeld coefficient is larger than the bare one, by the electrons' coupling to vibrations and spins.", "at_the_fermi_level_per_ev_and_atom": 0.5}, "notes_on_the_results": {"caution": ["Some or all of this alloy's cells have partly unmixed, into domains about as wide as a cell. So the values can depend on the cell's size, and needn't be a uniform glass's."]}, "run_times": ["r²SCAN ground state and Kubo–Greenwood sums in our DFT code (99 atoms): 284 s on 16 vCPUs (AMD EPYC)."]}